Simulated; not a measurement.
{"formula": "Ca3Pd4Al2", "space_group": "C2/m", "property": "optical response and colour of a metal", "method": {"name": "r²SCAN", "program": "dft", "known_error": "In our tests on 21 metals, its reflectance near 633 nm missed the measured one by 4 percentage points in the median, but by 19 to 28 in copper, TiN and AuAl₂, and in an earlier test by 38 in VN."}, "notes": ["The spectrum is that of independent particles, without local fields or spin–orbit coupling. The free electrons' damping isn't calculated, but taken as 0.1 eV. The transitions between bands are smeared by 0.1 eV, and their lifetimes, which would smooth peaks and dips, are left out.", "A reflectance is a flat surface's at normal incidence, and the colour is that of its mirror reflection in daylight. They and ε are means over polarisations. The film is free-standing and has that mean ε, and the sunlight is AM1.5G. The sphere is far smaller than the wavelength, and a value for a range is a mean over photon energy.", "The lowest plasmon is taken as the first energy at which ε₁ rises through zero with an ε₂ under 2, or under 5 if that zero is sharp. The strongest peak of energy loss can lie far higher."], "values": {"unscreened_plasma_energy_of_free_electrons_eV": 4.77, "least_unscreened_plasma_energy_over_polarisations_eV": 2.97, "polarisation_of_plasmon_and_onset": "in the direction in which the crystal conducts best", "lowest_plasmon_eV": 7.33, "interband_onset_eV": null, "reflectance_percent": {"450 nm": 46, "550 nm": 58, "633 nm": 66, "650 nm": 68}, "permittivity_at_633_nm": {"ε1": -7.0, "ε2": 6.4}, "interband_ε2": {"0.5 eV": 78, "0.75 eV": 52, "1 eV": 24, "1.25 eV": 13, "1.5 eV": 9.0, "2 eV": 6.1, "3 eV": 5.9, "5 eV": 4.2}, "plasmonic_quality_−ε1/ε2_at_633_nm": 1.1, "colour_CIELAB": {"L*": 81, "a*": 2, "b*": 12, "C*": 12}, "sunlight_absorbed_by_an_opaque_piece_percent": 33, "daylight_through_a_10_nm_film_percent": 49, "width_of_hyperbolic_range_eV": 0.0, "absorption_of_a_small_sphere_in_water_um2_per_um3": {"400 to 700 nm": 34, "700 to 1350 nm": 5.2}, "mean_interband_ε2_from_800_to_2500_nm": 31}, "structure": {"cell": {"a": 10.644, "b": 4.203, "c": 8.673, "beta": 99.92}, "sites": [["Ca", "2a", 0, 0, 0], ["Ca", "4i", 0.3789, 0, 0.6153], ["Pd", "4i", 0.0937, 0, 0.6374], ["Pd", "4i", 0.2766, 0, 0.9103], ["Al", "4i", 0.3188, 0, 0.2135]], "relaxed_in": "r²SCAN", "starting_structure": "a calculated one from the Alexandria database"}, "ground_state": {"method": "r²SCAN", "program": "dft", "energy_above_hull_meV_per_atom": 36, "magnetic_order": "none"}, "notes_on_the_results": {"notes": ["The free electrons' plasma energy is 4.77 eV (6.3 along b, 4.5 at 31° from c and 3.0 at 21° from a). The plasmon is given for light polarised in the direction in which the crystal conducts best. With the transitions between bands, the lowest plasmon lies at 7.33 eV, where that polarisation's ε₁ rises through zero and ε₂, with the free electrons' part, is 2.0.", "For light polarised in the direction in which the crystal conducts best, the ε₂ of the transitions between bands is already over 1 at 0.3 eV, the lowest energy that is looked at, so no onset is given. A clear window, in which it stays under 1 just above the plasmon, is looked for only where the plasmon lies under 5 eV.", "At 633 nm, by axis, ε is −13 + 4.9i along b, −9.2 + 5.0i at 25° from c and 1.1 + 9.4i at 15° from a. Depending on the polarisation, the reflectance runs from 39 to 83%, a contrast of 45 points by the unrounded values.", "The absorption of a small sphere of it in water has no strong, clear peak between 0.5 and 5 eV, but rises to 86 μm² per μm³ by 5 eV. The sphere's plasmon needs ε₁ near −3.5 and a small ε₂.", "From 2.68 eV to 4.27 eV, ε₁ is negative for one polarisation and positive for another, and that is the widest of several such stretches. But to count as hyperbolic it has to be larger in size than ε₂ in both, and no such range is 0.05 eV wide. Within that stretch it comes nearest at 3.44 eV, where ε is −3.0 + 6.3i at 39° from c and 2.1 + 6.5i at 29° from a."]}, "run_times": {"this_property": ["r²SCAN single point with independent-particle optics (9 atoms, 300 k-points, 146 bands, k·p interpolation between the k-points): 4.4 min on 4 vCPUs (Intel Xeon)."]}}